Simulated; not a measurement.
{"formula": "V2Ni9As", "space_group": "P4/mmm", "property": "magnetocrystalline anisotropy and orbital moments", "method": {"name": "r²SCAN with spin–orbit coupling, in the projected form, by second variation, summed by tetrahedra", "program": "dft", "known_error": "On 20 ferromagnetic metals in our tests, given their measured structures and orders, it had the measured easy direction for 16 and the anisotropy constant within a factor of two for 10, but another order can reverse its sign. r²SCAN has no unique form for spins that can tilt. On 60 random magnets with small cells, in the DFT code but with smearing, older PAW data and coarser k-meshes, the spin–orbit part in its multicollinear form, which we trust less, differed from the projected form's by a median of 21%, and had the other sign for 6. In the projected form, second variation came within 10% of self-consistent runs for 56 of the 58 of those that had both."}, "notes": ["The anisotropy is for 0 K, and includes the dipolar energy. We haven't tested the orbital moments against measurements.", "An element's sites are numbered as they come in the structure.", "The remaining notes are on the crystal's structure and ground state.", "r²SCAN can give a metal moments that are too large, or that the real one lacks, and can choose the wrong order."], "caution": "The crystal's structure or ground state is in some doubt; see the notes after the results.", "values": {"anisotropy_constant_MJ_per_m3": 0.19, "anisotropy_energy_meV_per_magnetic_atom": 0.052, "easy_axis": "c", "direction_is_clear_of_the_k_point_error": true, "spin_magnetisation_T": 0.16, "orbital_moments_μB": {"spins along c": {"V": -0.007, "Ni1": 0.018, "Ni2": 0.008, "Ni3": 0.008, "Ni4": 0.003, "As": 0.0}, "spins along a": {"V": -0.002, "Ni1": 0.031, "Ni2": 0.005, "Ni3": 0.008, "Ni4": 0.002, "As": 0.003}}}, "structure": {"cell": {"a": 3.521, "c": 10.678}, "sites": [["V", "2g", 0, 0, 0.3327], ["Ni", "1c", 0.5, 0.5, 0], ["Ni", "2e", 0, 0.5, 0.5], ["Ni", "2h", 0.5, 0.5, 0.3364], ["Ni", "4i", 0, 0.5, 0.1732], ["As", "1a", 0, 0, 0]], "relaxed_in": "r²SCAN", "starting_structure": "a calculated one from the Alexandria database"}, "ground_state": {"method": "r²SCAN", "program": "dft", "energy_above_hull_meV_per_atom": 52, "magnetic_order": "ferromagnetic", "kind_of_order_is_decided_in_this_method": false}, "notes_on_the_results": {"notes": ["Spin–orbit coupling is added to the collinear state by second variation. In r²SCAN the spin moments within atomic spheres are V 0.59, Ni1 0.35, Ni2 −0.05, Ni3 −0.07, Ni4 0.10, As 0.04 μB. The magnetic atoms are taken to be those of V and Ni1.", "The easy axis is c. Spins at right angles to it, along a, cost 0.052 meV per magnetic atom more, so K = 0.187 MJ/m³, to within about 0.055 from the k-points and how they are summed.", "In meV per magnetic atom, the energy along a less that along c is made of +0.0210 from spin–orbit coupling in second variation with smearing, +0.0305 from removing the smearing and +0.0002 from the dipolar fields between the atoms (without a sample's shape). Half the change in each element's spin–orbit energy is V −0.0017, Ni −0.0004, As +0.0183. That splits what two elements cause together equally between them, and would add up to the first part if second order were exact. The shares leave out what removing the smearing adds, so they are at best a rough guide to which element causes the anisotropy.", "Orbital moments are means over a site's atoms, projected on orthogonalised (Löwdin) atomic orbitals, in second variation, and positive where parallel to the atom's spin.", "The anisotropy field 2|K|/M would be 2.93 T and the hardness 3.01, but no field, magnetic hardness or energy product is given as a value where μ₀M is under 0.2 T.", "The dipolar part is summed over the spin density of the run without spin–orbit coupling. It leaves out each atom's field on itself, taking an atom to be all the points that lie nearest to it.", "In its projected form, r²SCAN sees the spin density only along the direction that is being tested, so a tilt of the spins away from that direction has no exchange field.", "The finest k-mesh has 2,304 points. The directions' energies are summed on it by tetrahedra, which have no smearing but converge more slowly with the k-mesh. The density, the spin and orbital moments and the elements' shares have a Gaussian smearing of 0.1 eV. The PAW data and the cutoff, of 528 eV, are the defaults of the DFT code.", "The remaining notes are on the crystal's structure and ground state.", "The magnetic order is undecided, since the lowest states are too close to rank with confidence."]}, "run_times": {"this_property": ["r²SCAN single point (12 atoms, 288 k-points, spin-polarised): 39 s on 4 vCPUs (Intel Xeon).", "NumPy and SciPy, dipolar sum over the spin density: 8 s on 4 vCPUs (Intel Xeon).", "r²SCAN single point with force-theorem magnetic anisotropy, continued from the converged state (12 atoms, 288 k-points, 2,304-point k-mesh for the non-self-consistent bands, spin-polarised): 6.5 min on 4 vCPUs (Intel Xeon).", "Together these used 29 vCPU-minutes."]}}